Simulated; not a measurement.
{"formula": "Hf3Co2In3", "space_group": "P-62m", "property": "magnetic ground state among collinear orders", "method": {"name": "r²SCAN", "program": "dft", "known_error": "On metals of V to Ni other than oxides and halides in our tests, it told rightly whether a magnet has a net moment or is an antiferromagnet in 82 of 96, made strong magnets' net moments 14% too large on average, and gave moments to 13 of 22 that have no magnetic order. Its competing phases and elements may have used any of our builds. Put on one zero, their energies agreed within 0.13 meV per atom in nine of ten, but about one magnetic run in fifty ended in another state."}, "notes": ["The moments are spins alone, and a site's is that within a sphere whose radius is about 0.4 of its atom's shortest bond.", "The values with spin–orbit coupling rest on a further run, with no atom moved and the spins started along c. All the others leave it out.", "r²SCAN puts the magnetic metals Cr, Fe and Co too low in energy beside many of their compounds, so one that has been made can seem unstable, most of all where that element is among its competing phases.", "Plain r²SCAN's moments in the antiferromagnetic metals that we tested were about right where the measured ones are large, but 1 to 2 μB too high where those are about 2 μB or less. Plain r²SCAN also gives moments, small or large, to many metals that have no magnetic order."], "caution": "Some of these results are doubtful; see the notes after them.", "values": {"magnetic_order": "antiferromagnetic", "kind_of_order_is_decided_in_this_method": true, "net_moment_μB_per_formula_unit": 0.0, "site_moments_μB": {"Co": [1.21, -1.21]}, "with_spin_orbit": {"sizes_of_spin_moments_μB": {"Co": 1.21}}, "without_it_on_the_same_k_points": {"sizes_of_spin_moments_μB": {"Co": 1.22}}, "list_of_orders": [{"order": "the ground state's order (spins opposed in none of the Co–Co pairs at 3.25 Å and all at 4.18 Å)", "energy_meV_per_magnetic_atom": -74}, {"order": "spins opposed in none of the Co–Co pairs at 3.25 Å and 2/3 at 4.18 Å", "energy_meV_per_magnetic_atom": -46}, {"order": "spins opposed in none of the Co–Co pairs at 3.25 Å and 1/3 at 4.18 Å (0.9 μB on Co)", "energy_meV_per_magnetic_atom": -19.1}, {"order": "parallel spins (0.7 μB on Co)", "energy_meV_per_magnetic_atom": 0}, {"order": "spins opposed in all of the Co–Co pairs at 3.25 Å and all at 4.18 Å (0.7 μB on Co)", "energy_meV_per_magnetic_atom": 49}]}, "structure": {"cell": {"a": 7.269, "c": 3.244}, "sites": [["Hf", "3f", 0.4238, 0, 0], ["Co", "2d", "1/3", "2/3", 0.5], ["In", "3g", 0.765, 0, 0.5]], "relaxed_in": "r²SCAN", "starting_structure": "a calculated one from the Alexandria database"}, "ground_state": {"method": "r²SCAN", "program": "dft", "energy_above_hull_meV_per_atom": 10}, "notes_on_the_results": {"notes": ["By their coarse meshes of k-points, the list's energies can be several meV off.", "Spins are parallel out to 3.24 Å, and opposed in all of the Co–Co pairs at 4.20 Å and in all at 5.30 Å. The spins form alternating (100) layers, 2.1 to 4.2 Å apart.", "This is the lowest state found from 12 collinear starts. The list's distances and energies, per Co, are from rougher runs with fewer k-points, on the structure relaxed from parallel spins. With the two compared states relaxed and with the full k-points, this state lies 78 meV per Co below parallel spins. The list leaves out further states, from +4.1 up."]}}